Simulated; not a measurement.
{"material": "amorphous Mg₀.₇P₀.₃O₁.₄₅ on 4H-SiC", "family": "amorphous insulators on GaN and silicon carbide", "design": {"channel": "4H-SiC", "host": "Mg", "guest": "P", "share": 0.3, "nitrogen": 0}, "what": "one periodic stack of amorphous Mg₀.₇P₀.₃O₁.₄₅ and 4H-SiC(0001), with two interfaces", "formula": "Mg32C120H24O79P14Si120", "method": "Quenched from the melt with the learned potential PET-MAD, and partly relaxed in r²SCAN with the channel's inner planes held. The barriers use this stack's line-up, HSE06 edges for the channel, and dielectric-dependent PBE0 edges for the vibrating glass. The channel is two mirrored halves, whose backs are capped with hydrogen and face each other across a gap.", "check_against_measurements": {"summary": "Barriers for holes were compared with 18 photoemission values from three groups, mostly of simple oxides on GaN. A change of insulator within one group's values was 0.63 eV off, against 1.03 eV for predicting no change, but among the metal oxides alone it was hardly better than predicting no change. Barriers for electrons failed the same check (1.6 eV off, no better than no change), and oxynitrides, the interface's own dipole and the other properties are unchecked.", "properties": {"barrier for holes": {"bar": "missed, with an error in a change of 0.63 eV, where 0.5 was allowed and predicting no change gives 1.03", "least_change_taken_as_resolved": "0.65 eV"}}, "failed": {"barrier for electrons": "an error in a change of 1.63 eV, against a bar of 0.50 and 1.60 for predicting no change"}}, "known_limit": "Against 12 measured cases on GaN and SiC, ten of this method's conduction edges were within about 0.8 eV, as often high as low. MgO's was about 3 eV too low, and that of an oxide of Al and Ti 1.5 eV too high. So a change in the barrier for electrons between insulators was no better than predicting none.", "caveats": ["By our own rule, a cell is partly crystallised if its cations' strongest Bragg peak is over half a perfect crystal's. Glassy ones have 0.15 to 0.4 of it, and some lie between.", "The hybrid's gaps of these glasses can miss those of real films by about 2 eV either way. Silica's is 9.9 eV against a measured 8.9 (Afanas'ev and Stesmans, 2000), and MgO's barriers on GaN are 2.3 eV for holes and 0.1 for electrons, against a measured 1.2 and 2.8 (Supardan and colleagues, 2019)."], "why_null": "On GaN, this method put the conduction edge about 3 eV too low for MgO, and 1.5 eV too high for an oxide of Al and Ti, so it gives no barrier for electrons for insulators like those.", "quench_ps": 14.1, "partly_crystallised": false, "strongest_bragg_peak_of_the_cations": 0.195, "barriers_ev": {"electrons": null, "holes": 3.615}, "r2scan_gap_at_one_k_point_ev": 0.024, "largest_force_left_ev_angstrom": 0.1, "structure_from_learned_potential": {"lattice_angstrom": [[9.228, 5.328, 0.0], [-9.228, 5.328, 0.0], [0.0, 0.0, 45.725]], "sites_fractional": [["Si", 0.9996, 0.5025, 0.601], ["Si", 0.1681, 0.8406, 0.6005], ["Si", 0.9961, 0.0002, 0.6008], ["Si", 0.1632, 0.3319, 0.5987], ["Si", 0.3334, 0.6729, 0.5986], ["Si", 0.333, 0.1698, 0.6004], ["Si", 0.4989, 0.5033, 0.5994], ["Si", 0.6625, 0.8369, 0.6005], ["Si", 0.5048, 0.0092, 0.5994], ["Si", 0.6698, 0.3396, 0.6001], ["Si", 0.831, 0.6709, 0.6002], ["Si", 0.8376, 0.1703, 0.5998], ["C", 0.1654, 0.6716, 0.5862], ["C", 0.3347, 0.0036, 0.5858], ["C", 0.1643, 0.1656, 0.5856], ["C", 0.3315, 0.5025, 0.5853], ["C", 0.4998, 0.8392, 0.585], ["C", 0.5019, 0.3371, 0.5856], ["C", 0.6652, 0.6707, 0.5857], ["C", 0.8313, 0.0012, 0.5855], ["C", 0.6712, 0.1738, 0.5856], ["C", 0.8338, 0.505, 0.586], ["C", 0.9998, 0.8358, 0.5862], ["C", 0.0002, 0.3371, 0.5851], ["Si", 0.166, 0.6676, 0.5449], ["Si", 0.3333, 0.0002, 0.5448], ["Si", 0.1659, 0.166, 0.5447], ["Si", 0.3329, 0.5002, 0.5445], ["Si", 0.5003, 0.8345, 0.5444], ["Si", 0.5005, 0.3339, 0.5447], ["Si", 0.6665, 0.6674, 0.5448], ["Si", 0.8329, 0.0001, 0.5448], ["Si", 0.6676, 0.1681, 0.5446], ["Si", 0.8332, 0.5007, 0.5449], ["Si", 0.0001, 0.8338, 0.5449], ["Si", 0.9998, 0.3339, 0.5445], ["C", 0.1667, 0.5, 0.5306], ["C", 0.3333, 0.8333, 0.5306], ["C", 0.1667, 1.0, 0.5306], ["C", 0.3333, 0.3333, 0.5306], ["C", 0.5, 0.6667, 0.5306], ["C", 0.5, 0.1667, 0.5306], ["C", 0.6667, 0.5, 0.5306], ["C", 0.8333, 0.8333, 0.5306], ["C", 0.6667, 1.0, 0.5306], ["C", 0.8333, 0.3333, 0.5306], ["C", 0.0, 0.6667, 0.5306], ["C", 0.0, 0.1667, 0.5306], ["Si", 0.1667, 0.5, 0.4892], ["Si", 0.3333, 0.8333, 0.4892], ["Si", 0.1667, 1.0, 0.4892], ["Si", 0.3333, 0.3333, 0.4892], ["Si", 0.5, 0.6667, 0.4892], ["Si", 0.5, 0.1667, 0.4892], ["Si", 0.6667, 0.5, 0.4892], ["Si", 0.8333, 0.8333, 0.4892], ["Si", 0.6667, 1.0, 0.4892], ["Si", 0.8333, 0.3333, 0.4892], ["Si", 0.0, 0.6667, 0.4892], ["Si", 0.0, 0.1667, 0.4892], ["C", 0.1667, 0.6667, 0.4754], ["C", 0.3333, 0.0, 0.4754], ["C", 0.1667, 0.1667, 0.4754], ["C", 0.3333, 0.5, 0.4754], ["C", 0.5, 0.8333, 0.4754], ["C", 0.5, 0.3333, 0.4754], ["C", 0.6667, 0.6667, 0.4754], ["C", 0.8333, 0.0, 0.4754], ["C", 0.6667, 0.1667, 0.4754], ["C", 0.8333, 0.5, 0.4754], ["C", 0.0, 0.8333, 0.4754], ["C", 0.0, 0.3333, 0.4754], ["Si", 0.1667, 0.6667, 0.4341], ["Si", 0.3333, 0.0, 0.4341], ["Si", 0.1667, 0.1667, 0.4341], ["Si", 0.3333, 0.5, 0.4341], ["Si", 0.5, 0.8333, 0.4341], ["Si", 0.5, 0.3333, 0.4341], ["Si", 0.6667, 0.6667, 0.4341], ["Si", 0.8333, 0.0, 0.4341], ["Si", 0.6667, 0.1667, 0.4341], ["Si", 0.8333, 0.5, 0.4341], ["Si", 0.0, 0.8333, 0.4341], ["Si", 0.0, 0.3333, 0.4341], ["C", 1.0, 0.5, 0.4205], ["C", 0.1667, 0.8333, 0.4205], ["C", 0.0, 0.0, 0.4205], ["C", 0.1667, 0.3333, 0.4205], ["C", 0.3333, 0.6667, 0.4205], ["C", 0.3333, 0.1667, 0.4205], ["C", 0.5, 0.5, 0.4205], ["C", 0.6667, 0.8333, 0.4205], ["C", 0.5, 1.0, 0.4205], ["C", 0.6667, 0.3333, 0.4205], ["C", 0.8333, 0.6667, 0.4205], ["C", 0.8333, 0.1667, 0.4205], ["Si", 1.0, 0.5, 0.3791], ["Si", 0.1667, 0.8333, 0.3791], ["Si", 0.0, 0.0, 0.3791], ["Si", 0.1667, 0.3333, 0.3791], ["Si", 0.3333, 0.6667, 0.3791], ["Si", 0.3333, 0.1667, 0.3791], ["Si", 0.5, 0.5, 0.3791], ["Si", 0.6667, 0.8333, 0.3791], ["Si", 0.5, 1.0, 0.3791], ["Si", 0.6667, 0.3333, 0.3791], ["Si", 0.8333, 0.6667, 0.3791], ["Si", 0.8333, 0.1667, 0.3791], ["C", 0.1667, 0.6667, 0.3653], ["C", 0.3333, 0.0, 0.3653], ["C", 0.1667, 0.1667, 0.3653], ["C", 0.3333, 0.5, 0.3653], ["C", 0.5, 0.8333, 0.3653], ["C", 0.5, 0.3333, 0.3653], ["C", 0.6667, 0.6667, 0.3653], ["C", 0.8333, 0.0, 0.3653], ["C", 0.6667, 0.1667, 0.3653], ["C", 0.8333, 0.5, 0.3653], ["C", 0.0, 0.8333, 0.3653], ["C", 0.0, 0.3333, 0.3653], ["H", 0.1667, 0.6667, 0.3419], ["H", 0.3333, 0.0, 0.3419], ["H", 0.1667, 0.1667, 0.3419], ["H", 0.3333, 0.5, 0.3419], ["H", 0.5, 0.8333, 0.3419], ["H", 0.5, 0.3333, 0.3419], ["H", 0.6667, 0.6667, 0.3419], ["H", 0.8333, 0.0, 0.3419], ["H", 0.6667, 0.1667, 0.3419], ["H", 0.8333, 0.5, 0.3419], ["H", 0.0, 0.8333, 0.3419], ["H", 0.0, 0.3333, 0.3419], ["Si", 0.0032, 0.5017, 0.999], ["Si", 0.1716, 0.8345, 0.9994], ["Si", 0.0026, 0.0041, 0.9989], ["Si", 0.1682, 0.334, 0.9999], ["Si", 0.3348, 0.6684, 1.0], ["Si", 0.3336, 0.1673, 0.9994], ["Si", 0.5029, 0.5032, 0.0023], ["Si", 0.6663, 0.8342, 0.0022], ["Si", 0.5033, 0.0041, 0.9987], ["Si", 0.6669, 0.3358, 0.998], ["Si", 0.8341, 0.6695, 0.0015], ["Si", 0.8359, 0.1716, 0.9987], ["C", 0.1678, 0.6675, 0.0139], ["C", 0.3354, 0.0024, 0.0138], ["C", 0.168, 0.1678, 0.014], ["C", 0.3358, 0.5017, 0.0138], ["C", 0.5011, 0.8352, 0.014], ["C", 0.5012, 0.3351, 0.0132], ["C", 0.6683, 0.6686, 0.0156], ["C", 0.8342, 0.0022, 0.0129], ["C", 0.6693, 0.1714, 0.0129], ["C", 0.8344, 0.5019, 0.0127], ["C", 0.0022, 0.8355, 0.0129], ["C", 0.0019, 0.3355, 0.0141], ["Si", 0.1668, 0.6667, 0.0548], ["Si", 0.3337, 0.0004, 0.0547], ["Si", 0.1667, 0.1666, 0.0548], ["Si", 0.3334, 0.5001, 0.0551], ["Si", 0.4999, 0.8339, 0.0551], ["Si", 0.5001, 0.333, 0.0548], ["Si", 0.6668, 0.6669, 0.0562], ["Si", 0.8338, 0.0011, 0.0547], ["Si", 0.6672, 0.1678, 0.0543], ["Si", 0.8336, 0.4998, 0.0546], ["Si", 0.0009, 0.834, 0.0547], ["Si", 0.0001, 0.3337, 0.0548], ["C", 0.1667, 0.5, 0.0687], ["C", 0.3333, 0.8333, 0.0687], ["C", 0.1667, 1.0, 0.0687], ["C", 0.3333, 0.3333, 0.0687], ["C", 0.5, 0.6667, 0.0687], ["C", 0.5, 0.1667, 0.0687], ["C", 0.6667, 0.5, 0.0687], ["C", 0.8333, 0.8333, 0.0687], ["C", 0.6667, 1.0, 0.0687], ["C", 0.8333, 0.3333, 0.0687], ["C", 0.0, 0.6667, 0.0687], ["C", 0.0, 0.1667, 0.0687], ["Si", 0.1667, 0.5, 0.1101], ["Si", 0.3333, 0.8333, 0.1101], ["Si", 0.1667, 1.0, 0.1101], ["Si", 0.3333, 0.3333, 0.1101], ["Si", 0.5, 0.6667, 0.1101], ["Si", 0.5, 0.1667, 0.1101], ["Si", 0.6667, 0.5, 0.1101], ["Si", 0.8333, 0.8333, 0.1101], ["Si", 0.6667, 1.0, 0.1101], ["Si", 0.8333, 0.3333, 0.1101], ["Si", 0.0, 0.6667, 0.1101], ["Si", 0.0, 0.1667, 0.1101], ["C", 0.1667, 0.6667, 0.1239], ["C", 0.3333, 0.0, 0.1239], ["C", 0.1667, 0.1667, 0.1239], ["C", 0.3333, 0.5, 0.1239], ["C", 0.5, 0.8333, 0.1239], ["C", 0.5, 0.3333, 0.1239], ["C", 0.6667, 0.6667, 0.1239], ["C", 0.8333, 0.0, 0.1239], ["C", 0.6667, 0.1667, 0.1239], ["C", 0.8333, 0.5, 0.1239], ["C", 0.0, 0.8333, 0.1239], ["C", 0.0, 0.3333, 0.1239], ["Si", 0.1667, 0.6667, 0.1652], ["Si", 0.3333, 0.0, 0.1652], ["Si", 0.1667, 0.1667, 0.1652], ["Si", 0.3333, 0.5, 0.1652], ["Si", 0.5, 0.8333, 0.1652], ["Si", 0.5, 0.3333, 0.1652], ["Si", 0.6667, 0.6667, 0.1652], ["Si", 0.8333, 0.0, 0.1652], ["Si", 0.6667, 0.1667, 0.1652], ["Si", 0.8333, 0.5, 0.1652], ["Si", 0.0, 0.8333, 0.1652], ["Si", 0.0, 0.3333, 0.1652], ["C", 1.0, 0.5, 0.1788], ["C", 0.1667, 0.8333, 0.1788], ["C", 0.0, 0.0, 0.1788], ["C", 0.1667, 0.3333, 0.1788], ["C", 0.3333, 0.6667, 0.1788], ["C", 0.3333, 0.1667, 0.1788], ["C", 0.5, 0.5, 0.1788], ["C", 0.6667, 0.8333, 0.1788], ["C", 0.5, 1.0, 0.1788], ["C", 0.6667, 0.3333, 0.1788], ["C", 0.8333, 0.6667, 0.1788], ["C", 0.8333, 0.1667, 0.1788], ["Si", 1.0, 0.5, 0.2203], ["Si", 0.1667, 0.8333, 0.2203], ["Si", 0.0, 0.0, 0.2203], ["Si", 0.1667, 0.3333, 0.2203], ["Si", 0.3333, 0.6667, 0.2203], ["Si", 0.3333, 0.1667, 0.2203], ["Si", 0.5, 0.5, 0.2203], ["Si", 0.6667, 0.8333, 0.2203], ["Si", 0.5, 1.0, 0.2203], ["Si", 0.6667, 0.3333, 0.2203], ["Si", 0.8333, 0.6667, 0.2203], ["Si", 0.8333, 0.1667, 0.2203], ["C", 0.1667, 0.6667, 0.2341], ["C", 0.3333, 0.0, 0.2341], ["C", 0.1667, 0.1667, 0.2341], ["C", 0.3333, 0.5, 0.2341], ["C", 0.5, 0.8333, 0.2341], ["C", 0.5, 0.3333, 0.2341], ["C", 0.6667, 0.6667, 0.2341], ["C", 0.8333, 0.0, 0.2341], ["C", 0.6667, 0.1667, 0.2341], ["C", 0.8333, 0.5, 0.2341], ["C", 0.0, 0.8333, 0.2341], ["C", 0.0, 0.3333, 0.2341], ["H", 0.1667, 0.6667, 0.2575], ["H", 0.3333, 0.0, 0.2575], ["H", 0.1667, 0.1667, 0.2575], ["H", 0.3333, 0.5, 0.2575], ["H", 0.5, 0.8333, 0.2575], ["H", 0.5, 0.3333, 0.2575], ["H", 0.6667, 0.6667, 0.2575], ["H", 0.8333, 0.0, 0.2575], ["H", 0.6667, 0.1667, 0.2575], ["H", 0.8333, 0.5, 0.2575], ["H", 0.0, 0.8333, 0.2575], ["H", 0.0, 0.3333, 0.2575], ["O", 0.7901, 0.0497, 0.8445], ["O", 0.9932, 0.5031, 0.6357], ["O", 0.8831, 0.8681, 0.8294], ["O", 0.291, 0.9084, 0.906], ["O", 0.1708, 0.8596, 0.6364], ["Mg", 0.4047, 0.479, 0.7594], ["O", 0.0709, 0.9233, 0.7417], ["O", 0.4037, 0.3931, 0.9056], ["O", 0.5861, 0.8848, 0.6931], ["P", 0.7661, 0.9097, 0.8296], ["Mg", 0.171, 0.9959, 0.9451], ["Mg", 0.6918, 0.1815, 0.6545], ["O", 0.6606, 0.8027, 0.9656], ["O", 0.8569, 0.5315, 0.8439], ["Mg", 0.3152, 0.4993, 0.6491], ["O", 0.752, 0.1557, 0.6967], ["P", 0.6534, 0.5216, 0.7071], ["Mg", 0.495, 0.3352, 0.6529], ["Mg", 0.9146, 0.2243, 0.8803], ["P", 0.9691, 0.494, 0.8315], ["O", 0.0519, 0.1548, 0.7966], ["P", 0.6676, 0.6719, 0.9528], ["O", 0.5042, 0.9977, 0.9641], ["O", 0.0585, 0.1081, 0.8608], ["O", 0.0575, 0.4646, 0.7089], ["O", 0.123, 0.7195, 0.7539], ["O", 0.9193, 0.8487, 0.8844], ["Mg", 0.1002, 0.0284, 0.8222], ["O", 0.3117, 0.5364, 0.6896], ["P", 0.7567, 0.3244, 0.7842], ["O", 0.1442, 0.057, 0.9067], ["O", 0.538, 0.3824, 0.6931], ["O", 0.3955, 0.2795, 0.8558], ["O", 0.9915, 0.2493, 0.7548], ["O", 0.6638, 0.3834, 0.7979], ["Mg", 0.0083, 0.1666, 0.658], ["O", 0.0992, 0.629, 0.8199], ["P", 0.4293, 0.4176, 0.8732], ["O", 0.8046, 0.5332, 0.7028], ["O", 0.6023, 0.1813, 0.8579], ["P", 0.1261, 0.2728, 0.7729], ["O", 0.1861, 0.006, 0.6831], ["Mg", 0.8039, 0.8276, 0.6582], ["O", 0.013, 0.015, 0.9635], ["P", 0.6148, 0.1696, 0.8923], ["Mg", 0.3557, 0.84, 0.9435], ["Mg", 0.0027, 0.7627, 0.8563], ["O", 0.5396, 0.5958, 0.7929], ["O", 0.0515, 0.7361, 0.6818], ["O", 0.6951, 0.1632, 0.7863], ["O", 0.6728, 0.3415, 0.6367], ["O", 0.6066, 0.516, 0.7398], ["Mg", 0.175, 0.4923, 0.8808], ["O", 0.4159, 0.6656, 0.7463], ["O", 0.4867, 0.4962, 0.6348], ["O", 0.1536, 0.9037, 0.7923], ["P", 0.2616, 0.7765, 0.8876], ["Mg", 0.1499, 0.0977, 0.7164], ["O", 0.1578, 0.3267, 0.634], ["O", 0.1813, 0.8393, 0.9639], ["O", 0.5329, 0.5258, 0.9647], ["O", 0.9777, 0.9929, 0.6359], ["Mg", 0.5472, 0.7824, 0.776], ["O", 0.6281, 0.7927, 0.8474], ["O", 0.1704, 0.3384, 0.9647], ["O", 0.236, 0.2494, 0.7551], ["Mg", 0.0096, 0.1828, 0.9411], ["P", 0.1893, 0.4248, 0.7116], ["Mg", 0.8337, 0.3385, 0.9427], ["Mg", 0.7048, 0.7197, 0.8808], ["O", 0.339, 0.6769, 0.6338], ["O", 0.8066, 0.3843, 0.7538], ["O", 0.9075, 0.0593, 0.9052], ["O", 0.8567, 0.9927, 0.6891], ["O", 0.5248, 0.0234, 0.6346], ["O", 0.3343, 0.171, 0.9637], ["P", 0.1904, 0.8754, 0.671], ["Mg", 0.4692, 0.8488, 0.656], ["O", 0.3615, 0.8213, 0.86], ["O", 0.847, 0.1739, 0.6353], ["O", 0.8253, 0.6764, 0.6358], ["O", 0.8058, 0.6738, 0.9647], ["O", 0.347, 0.4938, 0.8603], ["P", 0.0613, 0.8197, 0.7654], ["Mg", 0.2463, 0.6382, 0.7712], ["O", 0.4993, 0.1967, 0.9059], ["O", 0.7213, 0.9122, 0.7977], ["O", 0.3234, 0.869, 0.6796], ["O", 0.0599, 0.3575, 0.9112], ["Mg", 0.8292, 0.0888, 0.7756], ["O", 0.5934, 0.0189, 0.8969], ["Mg", 0.8849, 0.3014, 0.7255], ["O", 0.3299, 0.6655, 0.9647], ["Mg", 0.1733, 0.5006, 0.9428], ["O", 0.0026, 0.4968, 0.9634], ["O", 0.2934, 0.6757, 0.9072], ["O", 0.3399, 0.1754, 0.6349], ["Mg", 0.4864, 0.3175, 0.9386], ["O", 0.2114, 0.4312, 0.7843], ["O", 0.9035, 0.7161, 0.7741], ["Mg", 0.6267, 0.3723, 0.8422], ["Mg", 0.8941, 0.5727, 0.6589], ["P", 0.0065, 0.0176, 0.8886], ["O", 0.7367, 0.9912, 0.738], ["O", 0.1904, 0.9426, 0.8476], ["Mg", 0.4937, 0.6858, 0.7078], ["O", 0.1037, 0.6801, 0.8786], ["O", 0.6621, 0.6708, 0.9206], ["O", 0.9002, 0.3896, 0.8043], ["O", 0.1206, 0.2669, 0.6964], ["Mg", 0.018, 0.6266, 0.7171], ["Mg", 0.7025, 0.5773, 0.7783], ["Mg", 0.5733, 0.9616, 0.8561], ["O", 0.7701, 0.2842, 0.9013], ["Mg", 0.3058, 0.0853, 0.8786], ["O", 0.0066, 0.405, 0.8525], ["Mg", 0.4384, 0.628, 0.8255], ["Mg", 0.2617, 0.8359, 0.821], ["O", 0.3885, 0.7619, 0.8025], ["P", 0.7341, 0.0034, 0.7045], ["O", 0.6498, 0.8343, 0.6358], ["O", 0.8474, 0.1824, 0.9633], ["O", 0.5945, 0.5196, 0.8651], ["O", 0.6597, 0.6593, 0.694], ["O", 0.6657, 0.3441, 0.9621]]}, "structure_after_r2scan": {"lattice_angstrom": [[9.228, 5.328, 0.0], [-9.228, 5.328, 0.0], [0.0, 0.0, 45.725]], "sites_fractional": [["Si", 0.9998, 0.499, 0.6008], ["Si", 0.1664, 0.8349, 0.6004], ["Si", 0.996, 0.9966, 0.6], ["Si", 0.1616, 0.3279, 0.5985], ["Si", 0.3323, 0.669, 0.5985], ["Si", 0.3313, 0.1657, 0.6003], ["Si", 0.499, 0.4997, 0.5995], ["Si", 0.6622, 0.8335, 0.6004], ["Si", 0.503, 0.0048, 0.5998], ["Si", 0.6696, 0.3357, 0.6003], ["Si", 0.8309, 0.6672, 0.6], ["Si", 0.8363, 0.1668, 0.6], ["C", 0.1641, 0.6671, 0.586], ["C", 0.3325, 0.9986, 0.586], ["C", 0.1627, 0.1618, 0.5852], ["C", 0.3303, 0.4982, 0.5855], ["C", 0.498, 0.8352, 0.5852], ["C", 0.5005, 0.3327, 0.5859], ["C", 0.664, 0.6665, 0.5858], ["C", 0.8298, 0.9979, 0.5855], ["C", 0.6689, 0.1691, 0.586], ["C", 0.8323, 0.5007, 0.5859], ["C", 0.9988, 0.8316, 0.586], ["C", 0.998, 0.3324, 0.585], ["Si", 0.1663, 0.6672, 0.5448], ["Si", 0.3334, 0.9999, 0.5448], ["Si", 0.1662, 0.1658, 0.5445], ["Si", 0.3331, 0.4999, 0.5445], ["Si", 0.5003, 0.8344, 0.5444], ["Si", 0.5009, 0.3337, 0.5448], ["Si", 0.6667, 0.6671, 0.5447], ["Si", 0.8331, 0.0, 0.5446], ["Si", 0.6677, 0.1677, 0.5447], ["Si", 0.8335, 0.5004, 0.5448], ["Si", 0.0003, 0.8334, 0.5448], ["Si", 0.9998, 0.3335, 0.5444], ["C", 0.1667, 0.5, 0.5306], ["C", 0.3333, 0.8333, 0.5306], ["C", 0.1667, 1.0, 0.5306], ["C", 0.3333, 0.3333, 0.5306], ["C", 0.5, 0.6667, 0.5306], ["C", 0.5, 0.1667, 0.5306], ["C", 0.6667, 0.5, 0.5306], ["C", 0.8333, 0.8333, 0.5306], ["C", 0.6667, 1.0, 0.5306], ["C", 0.8333, 0.3333, 0.5306], ["C", 0.0, 0.6667, 0.5306], ["C", 0.0, 0.1667, 0.5306], ["Si", 0.1667, 0.5, 0.4892], ["Si", 0.3333, 0.8333, 0.4892], ["Si", 0.1667, 1.0, 0.4892], ["Si", 0.3333, 0.3333, 0.4892], ["Si", 0.5, 0.6667, 0.4892], ["Si", 0.5, 0.1667, 0.4892], ["Si", 0.6667, 0.5, 0.4892], ["Si", 0.8333, 0.8333, 0.4892], ["Si", 0.6667, 1.0, 0.4892], ["Si", 0.8333, 0.3333, 0.4892], ["Si", 0.0, 0.6667, 0.4892], ["Si", 0.0, 0.1667, 0.4892], ["C", 0.1667, 0.6667, 0.4754], ["C", 0.3333, 0.0, 0.4754], ["C", 0.1667, 0.1667, 0.4754], ["C", 0.3333, 0.5, 0.4754], ["C", 0.5, 0.8333, 0.4754], ["C", 0.5, 0.3333, 0.4754], ["C", 0.6667, 0.6667, 0.4754], ["C", 0.8333, 0.0, 0.4754], ["C", 0.6667, 0.1667, 0.4754], ["C", 0.8333, 0.5, 0.4754], ["C", 0.0, 0.8333, 0.4754], ["C", 0.0, 0.3333, 0.4754], ["Si", 0.1667, 0.6667, 0.4341], ["Si", 0.3333, 0.0, 0.4341], ["Si", 0.1667, 0.1667, 0.4341], ["Si", 0.3333, 0.5, 0.4341], ["Si", 0.5, 0.8333, 0.4341], ["Si", 0.5, 0.3333, 0.4341], ["Si", 0.6667, 0.6667, 0.4341], ["Si", 0.8333, 0.0, 0.4341], ["Si", 0.6667, 0.1667, 0.4341], ["Si", 0.8333, 0.5, 0.4341], ["Si", 0.0, 0.8333, 0.4341], ["Si", 0.0, 0.3333, 0.4341], ["C", 1.0, 0.5, 0.4205], ["C", 0.1667, 0.8333, 0.4205], ["C", 0.0, 0.0, 0.4205], ["C", 0.1667, 0.3333, 0.4205], ["C", 0.3333, 0.6667, 0.4205], ["C", 0.3333, 0.1667, 0.4205], ["C", 0.5, 0.5, 0.4205], ["C", 0.6667, 0.8333, 0.4205], ["C", 0.5, 1.0, 0.4205], ["C", 0.6667, 0.3333, 0.4205], ["C", 0.8333, 0.6667, 0.4205], ["C", 0.8333, 0.1667, 0.4205], ["Si", 1.0, 0.5, 0.3791], ["Si", 0.1667, 0.8333, 0.3791], ["Si", 0.0, 0.0, 0.3791], ["Si", 0.1667, 0.3333, 0.3791], ["Si", 0.3333, 0.6667, 0.3791], ["Si", 0.3333, 0.1667, 0.3791], ["Si", 0.5, 0.5, 0.3791], ["Si", 0.6667, 0.8333, 0.3791], ["Si", 0.5, 1.0, 0.3791], ["Si", 0.6667, 0.3333, 0.3791], ["Si", 0.8333, 0.6667, 0.3791], ["Si", 0.8333, 0.1667, 0.3791], ["C", 0.1667, 0.6667, 0.3653], ["C", 0.3333, 0.0, 0.3653], ["C", 0.1667, 0.1667, 0.3653], ["C", 0.3333, 0.5, 0.3653], ["C", 0.5, 0.8333, 0.3653], ["C", 0.5, 0.3333, 0.3653], ["C", 0.6667, 0.6667, 0.3653], ["C", 0.8333, 0.0, 0.3653], ["C", 0.6667, 0.1667, 0.3653], ["C", 0.8333, 0.5, 0.3653], ["C", 0.0, 0.8333, 0.3653], ["C", 0.0, 0.3333, 0.3653], ["H", 0.1667, 0.6667, 0.3419], ["H", 0.3333, 0.0, 0.3419], ["H", 0.1667, 0.1667, 0.3419], ["H", 0.3333, 0.5, 0.3419], ["H", 0.5, 0.8333, 0.3419], ["H", 0.5, 0.3333, 0.3419], ["H", 0.6667, 0.6667, 0.3419], ["H", 0.8333, 0.0, 0.3419], ["H", 0.6667, 0.1667, 0.3419], ["H", 0.8333, 0.5, 0.3419], ["H", 0.0, 0.8333, 0.3419], ["H", 0.0, 0.3333, 0.3419], ["Si", 0.0028, 0.4996, 0.9986], ["Si", 0.1709, 0.8325, 0.9996], ["Si", 0.0018, 0.0019, 0.9995], ["Si", 0.1683, 0.3323, 0.0002], ["Si", 0.3336, 0.6662, 0.9998], ["Si", 0.3334, 0.1658, 0.9997], ["Si", 0.5019, 0.5014, 0.0022], ["Si", 0.6657, 0.8321, 0.002], ["Si", 0.5035, 0.003, 0.9989], ["Si", 0.667, 0.3336, 0.9982], ["Si", 0.8332, 0.6677, 0.0013], ["Si", 0.8357, 0.1683, 0.999], ["C", 0.1668, 0.6653, 0.0137], ["C", 0.3348, 0.0006, 0.014], ["C", 0.1676, 0.166, 0.0142], ["C", 0.3353, 0.5004, 0.0138], ["C", 0.5004, 0.8333, 0.0137], ["C", 0.5009, 0.3336, 0.0131], ["C", 0.6677, 0.6669, 0.0155], ["C", 0.8333, 0.9996, 0.0131], ["C", 0.6692, 0.1694, 0.0131], ["C", 0.8343, 0.5006, 0.0124], ["C", 0.0015, 0.8333, 0.0128], ["C", 0.0014, 0.3335, 0.014], ["Si", 0.1666, 0.6664, 0.0547], ["Si", 0.3337, 0.0002, 0.0547], ["Si", 0.1668, 0.1665, 0.055], ["Si", 0.3335, 0.5001, 0.0551], ["Si", 0.4999, 0.8336, 0.0549], ["Si", 0.5001, 0.3329, 0.0548], ["Si", 0.6668, 0.6667, 0.056], ["Si", 0.8336, 0.0005, 0.0548], ["Si", 0.6674, 0.1675, 0.0544], ["Si", 0.8338, 0.4998, 0.0544], ["Si", 0.0008, 0.8336, 0.0547], ["Si", 0.0002, 0.3336, 0.0547], ["C", 0.1667, 0.5, 0.0687], ["C", 0.3333, 0.8333, 0.0687], ["C", 0.1667, 1.0, 0.0687], ["C", 0.3333, 0.3333, 0.0687], ["C", 0.5, 0.6667, 0.0687], ["C", 0.5, 0.1667, 0.0687], ["C", 0.6667, 0.5, 0.0687], ["C", 0.8333, 0.8333, 0.0687], ["C", 0.6667, 1.0, 0.0687], ["C", 0.8333, 0.3333, 0.0687], ["C", 0.0, 0.6667, 0.0687], ["C", 0.0, 0.1667, 0.0687], ["Si", 0.1667, 0.5, 0.1101], ["Si", 0.3333, 0.8333, 0.1101], ["Si", 0.1667, 1.0, 0.1101], ["Si", 0.3333, 0.3333, 0.1101], ["Si", 0.5, 0.6667, 0.1101], ["Si", 0.5, 0.1667, 0.1101], ["Si", 0.6667, 0.5, 0.1101], ["Si", 0.8333, 0.8333, 0.1101], ["Si", 0.6667, 1.0, 0.1101], ["Si", 0.8333, 0.3333, 0.1101], ["Si", 0.0, 0.6667, 0.1101], ["Si", 0.0, 0.1667, 0.1101], ["C", 0.1667, 0.6667, 0.1239], ["C", 0.3333, 0.0, 0.1239], ["C", 0.1667, 0.1667, 0.1239], ["C", 0.3333, 0.5, 0.1239], ["C", 0.5, 0.8333, 0.1239], ["C", 0.5, 0.3333, 0.1239], ["C", 0.6667, 0.6667, 0.1239], ["C", 0.8333, 0.0, 0.1239], ["C", 0.6667, 0.1667, 0.1239], ["C", 0.8333, 0.5, 0.1239], ["C", 0.0, 0.8333, 0.1239], ["C", 0.0, 0.3333, 0.1239], ["Si", 0.1667, 0.6667, 0.1652], ["Si", 0.3333, 0.0, 0.1652], ["Si", 0.1667, 0.1667, 0.1652], ["Si", 0.3333, 0.5, 0.1652], ["Si", 0.5, 0.8333, 0.1652], ["Si", 0.5, 0.3333, 0.1652], ["Si", 0.6667, 0.6667, 0.1652], ["Si", 0.8333, 0.0, 0.1652], ["Si", 0.6667, 0.1667, 0.1652], ["Si", 0.8333, 0.5, 0.1652], ["Si", 0.0, 0.8333, 0.1652], ["Si", 0.0, 0.3333, 0.1652], ["C", 1.0, 0.5, 0.1788], ["C", 0.1667, 0.8333, 0.1788], ["C", 0.0, 0.0, 0.1788], ["C", 0.1667, 0.3333, 0.1788], ["C", 0.3333, 0.6667, 0.1788], ["C", 0.3333, 0.1667, 0.1788], ["C", 0.5, 0.5, 0.1788], ["C", 0.6667, 0.8333, 0.1788], ["C", 0.5, 1.0, 0.1788], ["C", 0.6667, 0.3333, 0.1788], ["C", 0.8333, 0.6667, 0.1788], ["C", 0.8333, 0.1667, 0.1788], ["Si", 1.0, 0.5, 0.2203], ["Si", 0.1667, 0.8333, 0.2203], ["Si", 0.0, 0.0, 0.2203], ["Si", 0.1667, 0.3333, 0.2203], ["Si", 0.3333, 0.6667, 0.2203], ["Si", 0.3333, 0.1667, 0.2203], ["Si", 0.5, 0.5, 0.2203], ["Si", 0.6667, 0.8333, 0.2203], ["Si", 0.5, 1.0, 0.2203], ["Si", 0.6667, 0.3333, 0.2203], ["Si", 0.8333, 0.6667, 0.2203], ["Si", 0.8333, 0.1667, 0.2203], ["C", 0.1667, 0.6667, 0.2341], ["C", 0.3333, 0.0, 0.2341], ["C", 0.1667, 0.1667, 0.2341], ["C", 0.3333, 0.5, 0.2341], ["C", 0.5, 0.8333, 0.2341], ["C", 0.5, 0.3333, 0.2341], ["C", 0.6667, 0.6667, 0.2341], ["C", 0.8333, 0.0, 0.2341], ["C", 0.6667, 0.1667, 0.2341], ["C", 0.8333, 0.5, 0.2341], ["C", 0.0, 0.8333, 0.2341], ["C", 0.0, 0.3333, 0.2341], ["H", 0.1667, 0.6667, 0.2575], ["H", 0.3333, 0.0, 0.2575], ["H", 0.1667, 0.1667, 0.2575], ["H", 0.3333, 0.5, 0.2575], ["H", 0.5, 0.8333, 0.2575], ["H", 0.5, 0.3333, 0.2575], ["H", 0.6667, 0.6667, 0.2575], ["H", 0.8333, 0.0, 0.2575], ["H", 0.6667, 0.1667, 0.2575], ["H", 0.8333, 0.5, 0.2575], ["H", 0.0, 0.8333, 0.2575], ["H", 0.0, 0.3333, 0.2575], ["O", 0.7938, 0.0145, 0.8439], ["O", 0.991, 0.4939, 0.6355], ["O", 0.887, 0.8335, 0.8286], ["O", 0.3044, 0.8706, 0.9042], ["O", 0.1658, 0.8408, 0.6364], ["Mg", 0.407, 0.4401, 0.7608], ["O", 0.0703, 0.8886, 0.7413], ["O", 0.4121, 0.3622, 0.9049], ["O", 0.5734, 0.8493, 0.6931], ["P", 0.7695, 0.8745, 0.8291], ["Mg", 0.1663, 0.9923, 0.9468], ["Mg", 0.6865, 0.1702, 0.6555], ["O", 0.6593, 0.8002, 0.9653], ["O", 0.8711, 0.4979, 0.8442], ["Mg", 0.3132, 0.4911, 0.6479], ["O", 0.7365, 0.1197, 0.6991], ["P", 0.6415, 0.4776, 0.7087], ["Mg", 0.4908, 0.3245, 0.6527], ["Mg", 0.9167, 0.2032, 0.8824], ["P", 0.9804, 0.4565, 0.8318], ["O", 0.0506, 0.1125, 0.7937], ["P", 0.6642, 0.6676, 0.9527], ["O", 0.5044, 0.9998, 0.9643], ["O", 0.0702, 0.0768, 0.8594], ["O", 0.0422, 0.4292, 0.7073], ["O", 0.1194, 0.6831, 0.7527], ["O", 0.9256, 0.8228, 0.8843], ["Mg", 0.1028, 0.9916, 0.8211], ["O", 0.2993, 0.5057, 0.6893], ["P", 0.7656, 0.2953, 0.785], ["O", 0.1546, 0.0256, 0.9056], ["O", 0.525, 0.3411, 0.6938], ["O", 0.4138, 0.2474, 0.8557], ["O", 0.9836, 0.208, 0.7527], ["O", 0.6701, 0.3489, 0.7995], ["Mg", 0.0041, 0.1556, 0.6567], ["O", 0.105, 0.583, 0.8164], ["P", 0.446, 0.3855, 0.8727], ["O", 0.7927, 0.4907, 0.7023], ["O", 0.6087, 0.143, 0.8592], ["P", 0.1195, 0.234, 0.7708], ["O", 0.1724, 0.9792, 0.6824], ["Mg", 0.8084, 0.8223, 0.6564], ["O", 0.0102, 0.0099, 0.9641], ["P", 0.6194, 0.1354, 0.8938], ["Mg", 0.3559, 0.8391, 0.9448], ["Mg", 0.0087, 0.7342, 0.8569], ["O", 0.5408, 0.5614, 0.7929], ["O", 0.0391, 0.7088, 0.6813], ["O", 0.6992, 0.1341, 0.7813], ["O", 0.6731, 0.3362, 0.6371], ["O", 0.6018, 0.4642, 0.7417], ["Mg", 0.1954, 0.4445, 0.8815], ["O", 0.4056, 0.6158, 0.7461], ["O", 0.4857, 0.4887, 0.6351], ["O", 0.1538, 0.8656, 0.7917], ["P", 0.2684, 0.7354, 0.8863], ["Mg", 0.1431, 0.0636, 0.7169], ["O", 0.1538, 0.3191, 0.6338], ["O", 0.1812, 0.8368, 0.964], ["O", 0.5306, 0.5236, 0.9648], ["O", 0.9774, 0.9866, 0.6352], ["Mg", 0.546, 0.7464, 0.7742], ["O", 0.6333, 0.7573, 0.8475], ["O", 0.17, 0.3329, 0.9651], ["O", 0.2309, 0.2185, 0.7514], ["Mg", 0.008, 0.1725, 0.9421], ["P", 0.171, 0.393, 0.7087], ["Mg", 0.8316, 0.3293, 0.9436], ["Mg", 0.7122, 0.691, 0.8812], ["O", 0.3369, 0.669, 0.6339], ["O", 0.8299, 0.3766, 0.7567], ["O", 0.9245, 0.0414, 0.9046], ["O", 0.8462, 0.9637, 0.6897], ["O", 0.52, 0.0147, 0.6353], ["O", 0.332, 0.165, 0.964], ["P", 0.1784, 0.849, 0.6709], ["Mg", 0.4652, 0.8382, 0.6563], ["O", 0.3702, 0.7799, 0.8589], ["O", 0.8424, 0.1665, 0.6358], ["O", 0.8237, 0.6678, 0.6356], ["O", 0.8037, 0.671, 0.9644], ["O", 0.3645, 0.4596, 0.8588], ["P", 0.0602, 0.7838, 0.765], ["Mg", 0.2384, 0.5975, 0.7721], ["O", 0.5006, 0.1588, 0.9068], ["O", 0.7198, 0.8739, 0.7975], ["O", 0.3115, 0.8436, 0.68], ["O", 0.0624, 0.3334, 0.9119], ["Mg", 0.8253, 0.0472, 0.7747], ["O", 0.6075, 0.989, 0.8989], ["Mg", 0.8704, 0.2702, 0.727], ["O", 0.3267, 0.6625, 0.9644], ["Mg", 0.1736, 0.4919, 0.9425], ["O", 0.0021, 0.4907, 0.9629], ["O", 0.2945, 0.6293, 0.905], ["O", 0.3333, 0.1668, 0.6349], ["Mg", 0.4893, 0.2898, 0.9382], ["O", 0.203, 0.3894, 0.7828], ["O", 0.9021, 0.6832, 0.7735], ["Mg", 0.6433, 0.3383, 0.8437], ["Mg", 0.8757, 0.547, 0.6579], ["P", 0.0174, 0.9927, 0.8879], ["O", 0.7182, 0.9391, 0.7385], ["O", 0.1974, 0.9083, 0.8464], ["Mg", 0.4844, 0.6505, 0.7079], ["O", 0.1109, 0.6513, 0.877], ["O", 0.6567, 0.6646, 0.9204], ["O", 0.895, 0.3341, 0.8077], ["O", 0.1108, 0.2374, 0.6954], ["Mg", 0.0051, 0.5968, 0.7166], ["Mg", 0.7041, 0.5402, 0.7795], ["Mg", 0.5822, 0.9259, 0.8583], ["O", 0.7719, 0.258, 0.9024], ["Mg", 0.3141, 0.0468, 0.878], ["O", 0.025, 0.375, 0.8532], ["Mg", 0.4455, 0.6025, 0.8253], ["Mg", 0.2644, 0.7974, 0.8205], ["O", 0.39, 0.7274, 0.8009], ["P", 0.7202, 0.9662, 0.7054], ["O", 0.65, 0.8286, 0.6357], ["O", 0.8464, 0.1751, 0.9636], ["O", 0.6129, 0.4878, 0.8666], ["O", 0.6444, 0.6153, 0.697], ["O", 0.6661, 0.3378, 0.9622]]}, "definitions": "The barrier for holes is the channel's valence edge less the insulator's, and that for electrons is the insulator's conduction edge less the channel's. By our own rule, the glass's valence edge passes over one filled level for every 20 anions, which in oxides usually puts it 0.2 to 0.7 eV under the highest, and with nitrogen can put it further. Its conduction edge passes over up to as many empty levels that are spread over fewer than ten atoms.", "run_times": ["r²SCAN and HSE06 on the channel's crystal (8 atoms): 8 s on 16 vCPUs (Intel Xeon).", "melt, quench and vibrations of the glass with PET-MAD, 6 runs (115 atoms): 2,301 to 2,423 s each on 4 vCPUs (AMD EPYC).", "r²SCAN relaxation of the glass in the DFT code, 6 runs (115 atoms): 158 to 1,501 s each on 16 vCPUs (Intel Xeon).", "levels of the glass in the DFT code, once with HSE06 and twice with dielectric-dependent PBE0, 6 runs (115 atoms): 297 to 558 s each on 16 vCPUs (Intel Xeon).", "melt and quench of the insulator on the channel with PET-MAD, 10 runs (293 atoms): 1,049 to 2,236 s each on 16 vCPUs (AMD EPYC).", "r²SCAN relaxation of the stack in the DFT code, 10 runs (389 atoms): 240 to 535 s each on 16 vCPUs (Intel Xeon)."]}